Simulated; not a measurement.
{"formula": "Ta3Ir4Al", "space_group": "P4/mmm", "property": "optical response and colour of a metal", "method": {"name": "r²SCAN", "program": "dft", "known_error": "In our tests on 21 metals, its reflectance near 633 nm missed the measured one by 4 percentage points in the median, but by 19 to 28 in copper, TiN and AuAl₂, and in an earlier test by 38 in VN."}, "notes": ["The spectrum is that of independent particles, without local fields or spin–orbit coupling. The free electrons' damping isn't calculated, but taken as 0.1 eV. The transitions between bands are smeared by 0.1 eV, and their lifetimes, which would smooth peaks and dips, are left out.", "A reflectance is a flat surface's at normal incidence, and the colour is that of its mirror reflection in daylight. They and ε are means over polarisations. The film is free-standing and has that mean ε, and the sunlight is AM1.5G. The sphere is far smaller than the wavelength, and a value for a range is a mean over photon energy.", "The lowest plasmon is taken as the first energy at which ε₁ rises through zero with an ε₂ under 2, or under 5 if that zero is sharp."], "values": {"unscreened_plasma_energy_of_free_electrons_eV": 6.63, "least_unscreened_plasma_energy_over_polarisations_eV": 5.83, "polarisation_of_plasmon_and_onset": "across c", "lowest_plasmon_eV": null, "interband_onset_eV": null, "reflectance_percent": {"450 nm": 52, "550 nm": 50, "633 nm": 45, "650 nm": 43}, "permittivity_at_633_nm": {"ε1": 13, "ε2": 15}, "interband_ε2": {"0.5 eV": 29, "0.75 eV": 21, "1 eV": 15, "1.25 eV": 7.1, "1.5 eV": 7.8, "2 eV": 15, "3 eV": 21, "5 eV": 12}, "colour_CIELAB": {"L*": 76, "a*": -3, "b*": -3, "C*": 4}, "sunlight_absorbed_by_an_opaque_piece_percent": 42, "daylight_through_a_10_nm_film_percent": 21, "width_of_hyperbolic_range_eV": 0.0, "absorption_of_a_small_sphere_in_water_um2_per_um3": {"400 to 700 nm": 9.5, "700 to 1350 nm": 8.4}, "mean_interband_ε2_from_800_to_2500_nm": 15}, "structure": {"cell": {"a": 2.884, "c": 14.641}, "sites": [["Ta", "1a", 0, 0, 0], ["Ta", "2g", 0, 0, 0.2618], ["Ir", "2h", 0.5, 0.5, 0.1296], ["Ir", "2h", 0.5, 0.5, 0.3915], ["Al", "1b", 0, 0, 0.5]], "relaxed_in": "r²SCAN", "starting_structure": "a calculated one from the Alexandria database"}, "ground_state": {"method": "r²SCAN", "program": "dft", "energy_above_hull_meV_per_atom": 6, "magnetic_order": "none"}, "notes_on_the_results": {"notes": ["The free electrons' plasma energy is 6.63 eV (7.0 across c and 5.8 along c). The plasmon is given for light polarised across c, where the crystal conducts best. That polarisation's ε₁ first rises through zero at 1.47 eV, but with an ε₂ of 7.4 that is too damped to count as a plasmon. That polarisation has no plasmon up to 24 eV.", "Up to 8 eV, the mean ε₂ of the transitions between bands has a local peak of 23 at 2.4 eV. For light polarised across c, the ε₂ of the transitions between bands is already over 1 at 0.3 eV, the lowest energy that is looked at, so no onset is given.", "Between 0.5 and 5 eV, a small sphere of it in water absorbs with its most prominent peak at 1.40 eV, where its cross-section for each volume is 17 μm² per μm³ and ε is −2.8 + 7.3i for the polarisation that absorbs most. By 5 eV that cross-section has risen further, to 43. The sphere's plasmon needs ε₁ near −3.5 and a small ε₂.", "From 3.41 eV to 5.98 eV, ε₁ is negative for one polarisation and positive for another, and that is the widest of several such stretches. But to count as hyperbolic it has to be larger in size than ε₂ in both, and no such range is 0.05 eV wide. Within that stretch it comes nearest at 4.64 eV, where ε is −3.0 + 14i across c and 3.3 + 16i along c."]}, "run_times": {"this_property": ["r²SCAN single point with independent-particle optics (8 atoms, 484 k-points, 73 empty bands, k·p interpolation between the k-points): 38 min on 4 vCPUs (Intel Xeon 6975P-C)."]}}